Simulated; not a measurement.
{"formula": "Mg2ZnCl6", "space_group": "P-31m", "property": "band gap", "method": {"name": "HSE06, without phonons or spin–orbit coupling, but for the values that name the coupling", "program": "dft"}, "structure": {"cell": {"a": 6.22, "c": 5.829}, "sites": [["Mg", "2c", "1/3", "2/3", 0], ["Zn", "1a", 0, 0, 0], ["Cl", "6k", 0.3293, 0, 0.2349]], "relaxed_in": "r²SCAN+rVV10", "starting_structure": "a calculated one from the Alexandria database"}, "values": {"band_gap_eV": 6.27, "gap_type": "direct", "valence_top_at": "Γ", "conduction_bottom_at": "Γ", "least_direct_gap_eV": 6.27, "band_gap_with_spin_orbit_eV": 6.27}, "ground_state": {"method": "r²SCAN+rVV10", "program": "dft", "energy_above_hull_meV_per_atom": 9, "band_gap_eV": 5.38, "magnetic_order": "none"}, "notes_on_the_results": {"notes": ["Spin–orbit coupling doesn't change the gap in r²SCAN on this structure, and so is taken not to change HSE06's."], "on_the_method": {"known_error": "In our tests on 19 halides to which it gave over 6 eV, HSE06 was 2 eV narrower than the measured gap on average."}}, "run_times": {"this_property": ["HSE06 single point with band energies (9 atoms, 36 k-points, bands at 4 k-points): 11 s on 16 vCPUs (AMD EPYC).", "r²SCAN single point, 2 runs (9 atoms): 6 s (4×4×4 k-mesh) and 9 s (252 k-points) on 4 vCPUs (AMD EPYC).", "r²SCAN single point with band energies, 2 runs (9 atoms, 4×4×4 k-mesh): 7 s (bands at 22 k-points) and 9 s (bands at 62 k-points) on 4 vCPUs (AMD EPYC).", "r²SCAN+SOC single point with band energies (9 atoms, 4×4×4 k-mesh, with a search for the band edges over many further k-points): 8 s on 16 vCPUs (Intel Xeon).", "Together these used 7.1 vCPU-minutes.", "Of these, the runs added for a study of the band edges with spin–orbit coupling (methods run: r²SCAN, r²SCAN+SOC) used 4.2 vCPU-minutes.", "A calculation may also rest on runs that weren't added for it."]}}